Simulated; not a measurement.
{"formula": "NiTi3S6", "space_group": "P-31c", "property": "magnetic ground state among collinear orders", "method": {"name": "r²SCAN", "program": "dft", "known_error": "On metals of V to Ni other than oxides and halides in our tests, it told rightly whether a magnet has a net moment or is an antiferromagnet in 82 of 96, made strong magnets' net moments 14% too large on average, and gave moments to 13 of 22 that have no magnetic order. Its competing phases and elements may have used one too. Put on one zero, their energies agreed within 0.13 meV per atom in nine of ten, but about one magnetic run in fifty ended in another state."}, "notes": ["The moments are spins alone, and a site's is that within a sphere whose radius is about 0.4 of its atom's shortest bond.", "A label such as Ti1 counts that element's sites, in the structure's order.", "Moments that are too large can reverse the polarisation's sign, as they do in iron.", "In our tests r²SCAN made most magnetic metals' net moments too large, a few by over half. A weak moment can be several times too large, and even a large one may not be real.", "Without a U, r²SCAN can turn an insulating sulfide or selenide with moments into a metal, as r²SCAN did GaV₄S₈ in our tests, though most such metals had no gap in HSE06 either."], "caution": "Some of these results are doubtful; see the notes after them.", "values": {"magnetic_order": "ferrimagnetic", "kind_of_order_is_decided_in_this_method": true, "net_moment_μB_per_formula_unit": 0.28, "magnetisation_T": 0.019, "site_moments_μB": {"Ni": 0.94, "Ti1": -0.31, "Ti2": -0.2, "S": 0.05}, "spin_polarisation_at_fermi_level_percent": -56, "list_of_orders": [{"order": "parallel spins on Ni with Ti1 opposed", "energy_meV_per_magnetic_atom": 0}, {"order": "spins opposed in 2/3 of the Ni–Ni pairs at 5.90 Å and 2/3 at 6.63 Å (0.1 μB on Ti)", "energy_meV_per_magnetic_atom": 15.0}, {"order": "spins opposed in all of the Ni–Ti1 pairs at 4.44 Å, none of the Ni–Ni pairs at 5.90 Å and half at 6.63 Å (0.4 μB on only half of the Ti)", "energy_meV_per_magnetic_atom": 18.8}]}, "structure": {"cell": {"a": 5.899, "c": 11.382}, "sites": [["Ni", "2c", "1/3", "2/3", 0.25], ["Ti", "2b", 0, 0, 0], ["Ti", "4f", "1/3", "2/3", 0.5069], ["S", "12i", 0.0063, 0.337, 0.1262]], "relaxed_in": "r²SCAN", "starting_structure": "a calculated one from the Materials Project"}, "ground_state": {"method": "r²SCAN", "program": "dft", "energy_above_hull_meV_per_atom": 0}, "notes_on_the_results": {"notes": ["By their coarse meshes of k-points, the list's energies can be several meV off.", "The polarisation is averaged over about 0.1 eV, and is negative since it favours the minority spin.", "This is the lowest state found from nine collinear starts. The list's distances and energies, per Ni, are from rougher runs with fewer k-points, on the structure relaxed from parallel spins. With the two compared states relaxed and with the full k-points, the best other state whose large spins aren't parallel lies 13.7 meV per Ni higher. The list leaves out further states, from +31 up."]}}